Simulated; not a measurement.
{"formula": "CuCd(SeO3)2", "space_group": "P2_1/c", "property": "relaxed structure and ground state", "method": {"name": "BEEF-vdW", "program": "VASP 6.6.1", "in_general": "The crystal is relaxed with density functional theory in VASP, a plane-wave PAW code, using BEEF-vdW, a nonlocal van der Waals functional that was trained on molecules, solids and surfaces, with spin. DFT starts from a learned potential's guess (PET-MAD or PET-OMat) where that lies near the starting structure, and from the starting structure too where the guess goes far. A few collinear magnetic orders are tried wherever a moment survives, and the relaxation keeps the starting symmetry unless such an order lowers it. All this is at 0 K, for perfectly ordered crystals, without zero-point energy, spin–orbit coupling or a Hubbard U. VASP gives the energies, forces and stresses, and our own optimiser moves the atoms and the cell, with the stress corrected for the finite cutoff."}, "values": {"volume_Å3_per_atom": 15.96, "density_g_per_cm3": 4.47, "formation_energy_eV_per_atom": -0.831, "band_gap_eV": 1.03, "least_direct_gap_eV": 1.03, "magnetic_order": "antiferromagnetic", "net_spin_moment_μB_per_formula_unit": 0.0, "largest_atomic_spin_moment_μB": 0.59}, "structure": {"cell": {"a": 7.547, "b": 11.412, "c": 7.443, "beta": 95.18}, "sites": [["Cu", "4e", 0.1894, 0.0945, 0.4833], ["Cd", "4e", 0.2446, 0.0348, 0.0134], ["Se", "4e", 0.0562, 0.716, 0.7306], ["Se", "4e", 0.4413, 0.6024, 0.1948], ["O", "4e", 0.036, 0.6318, 0.9208], ["O", "4e", 0.0354, 0.6111, 0.5599], ["O", "4e", 0.1526, 0.219, 0.2973], ["O", "4e", 0.2846, 0.0101, 0.7064], ["O", "4e", 0.3629, 0.0216, 0.329], ["O", "4e", 0.4761, 0.628, 0.4222]], "relaxed_in": "BEEF-vdW", "starting_structure": "a measured one from the Crystallography Open Database", "before_relaxation": {"space_group": "P2_1/c", "cell": {"a": 7.515, "b": 10.394, "c": 7.257, "beta": 94.4}, "sites": [["Cu", "4e", 0.1835, 0.0819, 0.4769], ["Cd", "4e", 0.2396, 0.0497, 0.0134], ["Se", "4e", 0.0676, 0.7201, 0.7462], ["Se", "4e", 0.4468, 0.6071, 0.1975], ["O", "4e", 0.0433, 0.6198, 0.9278], ["O", "4e", 0.0477, 0.6139, 0.5687], ["O", "4e", 0.139, 0.2109, 0.2787], ["O", "4e", 0.2882, 0.011, 0.7123], ["O", "4e", 0.3685, 0.0144, 0.3305], ["O", "4e", 0.4866, 0.6382, 0.424]]}}, "measured": ["Measured at an unlisted temperature: a = 7.515 Å, b = 10.394 Å, c = 7.257 Å and β = 94.40° (Cao et al., Dalton Transactions, 2015; COD 7035127). The relaxed volume is 13.0% larger. In the measured cell, the relaxed fractional coordinates put every atom within 0.19 Å of its measured place."], "notes_on_the_results": {"notes": ["Relaxed CuCd(SeO₃)₂: space group P2_1/c, 40 atoms in the primitive cell, 15.96 Å³ per atom, 4.47 g/cm³", "Neighbours: Cu has 4 O (1 at 1.95, 1 at 1.98 and 2 at 2.00 Å) [CuO₄, with angles of 87, 92, 94 and 160°]. Cd has 6 O at 2.30 to 2.68 Å [1 more O at 3.10 Å]. Se1 and Se2 have 3 O at 1.71 to 1.76 Å [SeO₃ trigonal pyramid]. O1 and O3 have 1 Se at 1.73 to 1.74 Å and 1 Cu at 1.95 to 1.98 Å (Se–O–Cu 117 to 124°). O2 has 1 Se at 1.74 Å and 2 Cd at 2.30 and 2.34 Å. O4 and O5 have 1 Se at 1.75 to 1.76 Å, 1 Cu at 2.00 Å (Se–O–Cu 116 to 120°) and 1 Cd at 2.35 to 2.44 Å. O6 has 1 Se at 1.71 Å and 2 Cd at 2.37 and 2.68 Å. The shortest Cu–Cu distance is 3.61 Å, Cu–Cd 3.62 Å and Cd–Cd 3.76 Å.", "Formation energy: −0.831 eV per atom, from fcc Cu (space group Fm-3m), hcp Cd (space group P6_3/mmc), trigonal Se (space group P3_121) and O₂ molecules.", "Magnetism: antiferromagnetic, with no net moment. Spins are opposed in all of the Cu–Cu pairs at 3.61 Å and in 1/3 at 5.14 Å. The spins form alternating (100) layers, 2.9 to 4.7 Å apart. The moments within atomic spheres, whose radii are about 0.4 of each atom's shortest bond and so grow with it, are Cu ±0.59, O1 ±0.10, O3 ±0.10, O4 ±0.05, O5 ±0.07 μB.", "No state is clearly lower than this one, of those found from 16 collinear starts. On the structure relaxed from parallel spins, rougher runs with fewer k-points give the states these energies in meV per Cu, by the share of Cu–Cu pairs that are opposed: none at 3.61 Å and 1/3 at 5.14 Å, −2.4; this order (all at 3.61 Å and 1/3 at 5.14 Å), −1.6; parallel, 0; all at 3.61 Å and none at 5.14 Å, +0.2. With the full k-points, and relaxed only where that promised a gain, this state lies 1.6 meV per Cu below parallel spins. Relaxing this order promised next to no gain, so its structure is the one to which the parallel start relaxed. The list leaves out further states, from +0.9 up.", "Band gap (BEEF-vdW): 1.03 eV, direct, at the zone-boundary point k = (0.5, 0.5, 0). Here k is in the reciprocal axes of the conventional cell."]}, "run_times": {"this_calculation": ["The learned potential PET-MAD, first guess at the structure, which DFT may not use (40 atoms): 17 s on 4 vCPUs (AMD EPYC).", "VASP, BEEF-vdW single point, 25 runs: from 3.2 min (40 atoms, 8 k-points, spin-polarised, light settings) to 47 min (80 atoms, 16 k-points, spin-polarised) on 32 vCPUs, summing to 5.9 h.", "The learned potential PET-OMat, finite-difference Hessian to precondition DFT's relaxation, 4 runs (40 atoms): 11 to 29 s each on 4 vCPUs (Intel Xeon), summing to 64 s.", "VASP, BEEF-vdW relaxation, 4 runs (40 atoms, spin-polarised): from 22 min (8 k-points, 3 steps) to 69 min (8 k-points, 11 steps) on 32 vCPUs, summing to 3.4 h.", "VASP, BEEF-vdW single point with band energies (40 atoms, 32 k-points, bands at 92 k-points, spin-polarised): 38 min on 32 vCPUs (AMD EPYC).", "Together these used 317 vCPU-hours."]}}